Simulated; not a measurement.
{"series": "Capture at the levels of Al_Zr–F_O in Hf₀.₅Zr₀.₅O₂ in hafnia's polar orthorhombic form, with Hf and Zr in alternate (001) planes", "what_changes": "the charge", "about": "These values are gathered from the members' own records, and the series may have further members that aren't given here. A pair of members is compared in the methods that have both. The methods disagree on it if two put it in opposite orders, each by more than any stated margin, and it's otherwise too close to tell if one is within that margin. Signs are counted likewise. A percentage is null where the mean size is within the margin. Agreement between methods doesn't show that they're right.", "quantities": [{"quantity": "the level above the valence band, in eV", "methods_and_checks": ["DFT, in supercells of 120 to 224 sites, with the screened hybrid HSE06, r²SCAN with 1/ε∞ of exact exchange (DD-r²SCAN), the middle-range hybrid HISS and plain r²SCAN. Each has its own band edges and its own curves, along the line between the two charges' minima. A small v is a vacancy. HSE06's levels passed their lab check, missing 55 measured ones, mostly in Si, Ge and GaN, by 0.13 eV on average (10% of the gap), while HISS's and r²SCAN's failed it. HSE06's differences within a host missed by 0.14 eV, nearly their own mean size, its only three in oxides were about 0.4 eV too shallow, and no gate oxide or silicon nitride was checked."], "members": [{"member": "(0/-1)", "note": "It lies on site 1 of O's 4 kinds (1 Hf and 2 Zr at a mean 2.11 Å in the crystal). Its own record has further notes. It's outside the gap in r²SCAN.", "HSE06": 5.41, "DD-r²SCAN": 5.79, "HISS": 6.09, "r²SCAN": 4.55}, {"member": "(-1/-2)", "note": "It lies on site 1 of O's 4 kinds (1 Hf and 2 Zr at a mean 2.11 Å in the crystal). Its own record has further notes. It's outside the gap in r²SCAN.", "HSE06": 5.5, "DD-r²SCAN": 5.97, "HISS": 6.36, "r²SCAN": 4.65}], "agreement": {"margin": 0.03, "all methods": {"on_each_member's_sign": {"disagree": 0}, "on_each_pair's_order": {"disagree": 0}}, "DD-r²SCAN against HSE06": {"on_each_member's_sign": {"disagree": 0}, "on_each_pair's_order": {"disagree": 0}, "mean_difference": 0.425, "mean_absolute_difference_as_percent_of_the_mean_size": 7.8, "mean_absolute_difference_in_changes_between_members_as_percent_of_their_mean_size": 100.0}, "HISS against HSE06": {"on_each_member's_sign": {"disagree": 0}, "on_each_pair's_order": {"disagree": 0}, "mean_difference": 0.77, "mean_absolute_difference_as_percent_of_the_mean_size": 14.1, "mean_absolute_difference_in_changes_between_members_as_percent_of_their_mean_size": 200.0}, "r²SCAN against HSE06": {"on_each_member's_sign": {"disagree": 0}, "on_each_pair's_order": {"disagree": 0}, "mean_difference": -0.855, "mean_absolute_difference_as_percent_of_the_mean_size": 15.7, "mean_absolute_difference_in_changes_between_members_as_percent_of_their_mean_size": 11.1}}}, {"quantity": "the mean of the two charges' relaxation energies, in eV", "methods_and_checks": ["DFT, in supercells of 120 to 224 sites, with the screened hybrid HSE06, r²SCAN with 1/ε∞ of exact exchange (DD-r²SCAN), the middle-range hybrid HISS and plain r²SCAN. Each has its own band edges and its own curves, along the line between the two charges' minima. A small v is a vacancy. These missed their lab check: 20 in HSE06, mostly in GaN, were too large by 0.17 eV on average (53% of their mean), as an offset and not a factor, though changes within a host were good to 28%."], "members": [{"member": "(0/-1)", "note": "It lies on site 1 of O's 4 kinds (1 Hf and 2 Zr at a mean 2.11 Å in the crystal). Its own record has further notes. HSE06's, DD-r²SCAN's, HISS's and r²SCAN's rest on an extended curve.", "DD-r²SCAN": 1.06, "HISS": 1.05}, {"member": "(-1/-2)", "note": "It lies on site 1 of O's 4 kinds (1 Hf and 2 Zr at a mean 2.11 Å in the crystal). Its own record has further notes. HSE06's, DD-r²SCAN's, HISS's and r²SCAN's rest on an extended curve.", "HSE06": 0.87, "DD-r²SCAN": 0.94, "HISS": 1.09, "r²SCAN": 0.7}]}, {"quantity": "the classical barrier to capturing an electron, in eV, where the level is in the gap and the curves give one under 2.5", "methods_and_checks": ["DFT, in supercells of 120 to 224 sites, with the screened hybrid HSE06, r²SCAN with 1/ε∞ of exact exchange (DD-r²SCAN), the middle-range hybrid HISS and plain r²SCAN. Each has its own band edges and its own curves, along the line between the two charges' minima. A small v is a vacancy. These missed their lab check: half of 16 in HSE06 were 0.12 to 2.3 eV where the measured activation energy is under 0.09, so a high one doesn't show that the real capture is slow."], "members": [{"member": "(0/-1)", "note": "It lies on site 1 of O's 4 kinds (1 Hf and 2 Zr at a mean 2.11 Å in the crystal). Its own record has further notes. HSE06's and DD-r²SCAN's rest on an extended curve.", "DD-r²SCAN": 0.06}, {"member": "(-1/-2)", "note": "It lies on site 1 of O's 4 kinds (1 Hf and 2 Zr at a mean 2.11 Å in the crystal). Its own record has further notes.", "DD-r²SCAN": 0.09}]}]}